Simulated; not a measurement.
{"formula": "LaIrPtIn5", "space_group": "Imm2", "property": "Mössbauer parameters", "of": {"nucleus": "193Ir"}, "method": {"name": "r²SCAN", "program": "dft", "known_error": "These runs use's own PAW data, which differ from the ground state's."}, "notes": ["Spin–orbit coupling is left out, which can move the gradients at and beside Ir, Pt and In. In our tests it moved some heavy elements' by next to nothing, and Bi's in Bi₂Se₃ by over half."], "values": {"sites": {"Ir": {"isomer_shift_mm_per_s": -0.02, "quadrupole_splitting_mm_per_s": 0.76, "Vzz_1e21_V_per_m2": 4.83, "asymmetry": 0.32, "Vzz_axis": "along a"}}}, "structure": {"cell": {"a": 4.303, "b": 8.208, "c": 10.336}, "sites": [["La", "2a", 0, 0, 0], ["Ir", "2b", 0, 0.5, 0.2676], ["Pt", "2b", 0, 0.5, 0.7523], ["In", "2b", 0, 0.5, 0.0106], ["In", "4d", 0, 0.1895, 0.6665], ["In", "4d", 0, 0.1922, 0.3566]], "relaxed_in": "r²SCAN", "starting_structure": "a calculated one from the Open Quantum Materials Database"}, "ground_state": {"method": "r²SCAN", "program": "dft", "energy_above_hull_meV_per_atom": 45, "magnetic_order": "none"}, "notes_on_the_results": {"notes": ["The parameters are for atoms at rest. Velocities are for the γ ray of 73 keV. The splitting has the sign of eQVzz, for the ground level's tabulated quadrupole moment Q of +751 mb (Stone, IAEA, INDC(NDS)-0833, 2021).", "By Löwdin's projections in the DFT code, Ir's d orbitals hold 8.23 electrons, and dxy + dx²−y² − (dxz + dyz)/2 − dz² is −0.04, with z along the axis of Vzz. These counts move charge from anions to cations, so they compare only between sites with like neighbours, and to about 0.03 electron. A positive imbalance makes Vzz more positive, but uneven p orbitals, which aren't counted, often outweigh it.", "The isomer shift is against Ir metal, from the density at the nucleus by a straight line that is fitted to the measured shifts of 7 sites. So few sites make the known error itself unsure, and five of them are complex ions, which we calculated in salts of our own choice."]}, "run_times": {"this_property": ["r²SCAN single point with electric field gradients (8 atoms, 2,304 k-points): 1.7 min on 4 vCPUs (Intel Xeon).", "r²SCAN single point with electric field gradients on a coarser k-mesh as a check (8 atoms, 1,080 k-points): 64 s on 4 vCPUs (Intel Xeon).", "r²SCAN single point (8 atoms, 540 k-points): 53 s on 4 vCPUs (AMD EPYC).", "Together these used 15 vCPU-minutes."]}}